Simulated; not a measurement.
{"formula": "Ta2O5", "space_group": "Cm", "property": "effective masses", "method": {"name": "r²SCAN without spin–orbit coupling or phonons, as the bare bands' conductivity masses, averaged over each edge's carriers at 300 K", "program": "The DFT code and BoltzTraP2 26.3.1"}, "notes": ["A carrier's mass is the harmonic mean over directions.", "The distance to the next band is the least at one k-point, among the states within 0.1 eV of the edge.", "Spin–orbit coupling on its heavy atoms can change the masses markedly.", "Coordinates of k are in the reciprocal axes of the conventional cell.", "The remaining notes are on the crystal's structure and ground state.", "In a wide-gap oxide of Ti, V, Nb, Ta, Mo or W, the gap in r²SCAN is typically 0 to 15% below the measured edge of absorption, by our tests."], "caution": "Some of these results are doubtful; see the notes after them.", "structure": {"cell": {"a": 12.646, "b": 6.989, "c": 7.149, "beta": 121.84}, "sites": [["Ta", "2a", 0, 0, 0], ["Ta", "2a", 0.0483, 0, 0.5536], ["Ta", "2a", 0.4796, 0, 0.4523], ["Ta", "2a", 0.5438, 0, 0.0457], ["Ta", "4b", 0.2739, 0.2641, 0.0405], ["O", "2a", 0.0739, 0, 0.3191], ["O", "2a", 0.3158, 0, 0.161], ["O", "2a", 0.5091, 0, 0.7394], ["O", "2a", 0.5946, 0, 0.3662], ["O", "2a", 0.7285, 0, 0.1449], ["O", "2a", 0.8262, 0, 0.9456], ["O", "2a", 0.9562, 0, 0.7042], ["O", "4b", 0.1249, 0.208, 0.0603], ["O", "4b", 0.165, 0.1948, 0.737], ["O", "4b", 0.4239, 0.2005, 0.9943], ["O", "4b", 0.4255, 0.269, 0.3751]], "relaxed_in": "r²SCAN", "starting_structure": "a calculated one from the Materials Project"}, "values": {"electron_mass_mₑ": 3.4, "electron_masses_by_direction_mₑ": {"along b": 2.5, "at 13° from c": 3.3, "at 13° from the normal to the bc plane": 5.8}, "electron_density_of_states_mass_mₑ": 4.8, "effective_density_of_conduction_states_at_300_K_per_cm3": 2.6e+20, "conduction_bottom_at": "near k = (0, 0.39, 0.5)", "distance_to_the_next_conduction_band_eV": 0.31, "hole_mass_mₑ": 3.3, "hole_masses_by_direction_mₑ": {"at 11° from c": 1.9, "at 11° from the normal to the bc plane": 4.3, "along b": 5.9}, "hole_density_of_states_mass_mₑ": 5.0, "effective_density_of_valence_states_at_300_K_per_cm3": 2.8e+20, "valence_top_at": "near k = (0.72, 0, −0.68)", "distance_to_the_next_valence_band_eV": 0.03}, "ground_state": {"method": "r²SCAN", "program": "dft", "energy_above_hull_meV_per_atom": 56, "magnetic_order": "none"}, "notes_on_the_results": {"notes": ["The remaining notes are on the crystal's structure and ground state.", "The crystal's relaxation began in space group P1 with 21 atoms in the primitive cell, and ended within 0.03 Å of the higher symmetry of space group Cm.", "The crystal lies 56 meV per atom above another structure of this formula, one built by analogy with a form of Nb₂O₅, in space group C2/c.", "Another structure of this formula, one from the Materials Project in space group C2/m, lies 42 meV per atom below the crystal."], "on_the_method": {"known_error": "We have no test on bands as narrow as its electrons' and holes', whose masses depend strongly on the functional, and whose real carriers often hop as small polarons."}}, "run_times": {"this_property": ["r²SCAN single point with band energies, 5 runs (21 atoms, 48 k-points): from 25 s (bands at 112 k-points) to 44 s (bands at 266 k-points) on 16 vCPUs (AMD EPYC), summing to 3.2 min.", "r²SCAN single point with band energies (21 atoms, 48 k-points, bands at 2 k-points): 24 s on 4 vCPUs (AMD EPYC).", "BoltzTraP2, band interpolation and Boltzmann transport (21 atoms, 8 bands, 641 irreducible k-points): 13 s on 4 vCPUs (AMD EPYC).", "Together these used 54 vCPU-minutes."]}}